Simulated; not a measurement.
{"formula": "C4H10N2S", "space_group": "P2_1/c", "property": "refractive index and optical absorption", "method": {"name": "r²SCAN+rVV10 by independent particles, moved to HSE06's gap, without excitons, local fields, phonons or spin–orbit coupling", "program": "dft", "known_error": "In our tests on three crystals of molecules or rare-gas atoms the refractive index was 6 to 9% too high, partly because their relaxed cells are denser than the measured ones."}, "notes": ["Local fields, which are strong in a molecule or a molecular ion, would lower the index most along its bonds, and can halve the birefringence.", "The onsets rest on HSE06's gap, which is too narrow in such crystals, and leave out excitons, which lower a real edge and so take back much of that error, or reverse it. In our two tests, that gap lay 0.3 and 0.4 eV above the measured edge of absorption.", "Coordinates of k are in the reciprocal axes of the conventional cell.", "The remaining notes are on the crystal's structure and ground state.", "In a crystal of molecules, the gap in r²SCAN+rVV10 was typically 35 to 45% narrower than by G₀W₀ in our tests."], "structure": {"cell": {"a": 4.841, "b": 11.53, "c": 11.12, "beta": 105.22}, "sites": [["C", "4e", 0.0071, 0.1364, 0.3275], ["C", "4e", 0.0761, 0.0939, 0.1161], ["C", "4e", 0.3164, 0.243, 0.7379], ["C", "4e", 0.3844, 0.6253, 0.8631], ["H", "4e", 0.0284, 0.644, 0.467], ["H", "4e", 0.0666, 0.5241, 0.3733], ["H", "4e", 0.0958, 0.7122, 0.1443], ["H", "4e", 0.1532, 0.5696, 0.2074], ["H", "4e", 0.1651, 0.1032, 0.4095], ["H", "4e", 0.1996, 0.6257, 0.7818], ["H", "4e", 0.272, 0.0547, 0.1029], ["H", "4e", 0.3121, 0.6353, 0.9476], ["H", "4e", 0.3642, 0.2317, 0.0604], ["H", "4e", 0.492, 0.5415, 0.8654], ["N", "4e", 0.1383, 0.1657, 0.2278], ["N", "4e", 0.4248, 0.2209, 0.6405], ["S", "4e", 0.4058, 0.1578, 0.8672]], "relaxed_in": "r²SCAN+rVV10", "starting_structure": "a measured one from the Crystallography Open Database"}, "values": {"refractive_index_at_long_wavelengths": 1.71, "electronic_permittivity": 2.93, "refractive_index_at_589_nm": 1.74, "refractive_index_at_589_nm_by_polarisation": {"nearly perpendicular to the bc plane": 1.67, "along b": 1.75, "at 3° from c": 1.81}, "birefringence_at_long_wavelengths": 0.124, "birefringence_at_589_nm": 0.135, "abbe_number": 31, "onset_of_direct_absorption_at_1_per_μm_eV": 5.12, "onset_above_band_gap_eV": 0.08, "onset_of_direct_absorption_at_10_per_μm_eV": 5.3, "direct_absorption_at_589_nm_per_μm": 0, "efficiency_of_an_ideal_solar_cell_0.5_μm_thick_by_direct_absorption_percent": 0.0}, "ground_state": {"method": "r²SCAN+rVV10", "program": "dft", "energy_above_hull_meV_per_atom": 131, "magnetic_order": "none"}, "notes_on_the_results": {"notes": ["Every transition is moved up by 0.90 eV, which makes the least direct gap 5.07 eV, as in HSE06. The band gap in HSE06 is 5.04 eV, and without phonons nothing is absorbed between the two.", "The transition across r²SCAN+rVV10's least direct gap, at a point near k = (0.23, 0, −0.03), is weak: its Kane energy 2|p|²/m is 0.11 eV, as a mean over polarisations. The first transition at that point whose mean Kane energy is 1 eV or more lies 0.51 eV higher.", "Some polarisation reaches 1 per μm at 5.07 eV, and at 5.19 eV all of them do, a spread of 0.11 eV. The first polarisation lies at 50° from c and the last at 30° from a, 85° apart.", "Up to 12 eV, the mean ε₂, smoothed by 0.1 eV, has peaks of 3.3 at 5.7 eV, 3.8 at 6.2 eV and 1.9 at 8.4 eV."]}, "run_times": {"this_property": ["HSE06 single point with band energies (68 atoms, 12 k-points, bands at 9 k-points): 30 s on 32 vCPUs (Intel Xeon).", "r²SCAN+rVV10 single point with independent-particle optics (68 atoms, 36 k-points, 18-point k-mesh for the optics, 237 bands, k·p interpolation between the k-points): 2.7 min on 16 vCPUs (Intel Xeon).", "r²SCAN+rVV10 single point with independent-particle optics (68 atoms, 36 k-points, 1 k-point for the optics, 99 empty bands): 26 s on 16 vCPUs (AMD EPYC).", "Together these used 66 vCPU-minutes."]}}